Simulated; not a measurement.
{"fragment": "CH2C(O)CHC(CH2)O", "formula": "C5H5O2", "covered_by": "CO*, 6 in the cell, or 6.0 a nm²", "face": "Rh(111)", "about": "Part of a network of reactions for the thermal atomic layer deposition of Rh on itself. The slab was cut from the crystal at rev-vdW-DF2's lattice (a = 3.811 Å), and is 6.6 Å thick, with its lowest 50% of atoms held. In rev-vdW-DF2's tests of this slab with Cl, CO and an adatom, a finer k-mesh than the energies' moved an energy of adsorption by up to 0.01 eV (0.6%), a wider cell (where the site was the same) by 0.04 eV (2.1%), and more held layers by 0.06 eV (3.0%), where the percentages are of those energies' mean size. The clean slab has no moment in rev-vdW-DF2, but r²SCAN+rVV10 has a magnetic state that is 3 meV an atom lower, which isn't used.", "method": "Plane-wave PAW DFT in our DFT code. rev-vdW-DF2 made the structures and vibrations, from starts that learned potentials proposed, and r²SCAN+rVV10, optB88-vdW and RPBE are single points on those structures. optB88-vdW is close kin to rev-vdW-DF2, so their agreement shows little. RPBE has no dispersion, so it binds large fragments too weakly, to the slab and to each other. A star marks what is adsorbed. Energies are electronic, with no zero-point energy unless they say so. PET-MAD ran with D3 dispersion. The slab is Rh64, with its lowest 32 atoms held, in a cell of 1.01 nm² by 22.5 Å, with a dipole correction. Its k-mesh is 2×2 shifted for structures and 3×3 shifted for energies, which are extrapolated from a Gaussian smearing of 0.2 eV. Each energy had a search for lower electronic states. rev-vdW-DF2's also tested for a magnet, and the other methods have spin only where it found one. In a bond or a structure the slab's atoms are marked (s) and the layer's (l), and z is from the slab's highest atom under the layer alone. Atoms count as bonded within 1.22 times the sum of their covalent radii plus 0.1 Å, and hollows of different stacking aren't told apart. Wavenumbers are with the slab held still, so by the reduced mass the stretch of a bond to one of its atoms is too low, by up to about half where that atom is much the lighter. The layer is held still too, so the stretch of a heavy atom's bond to one of its light atoms can be several times too low. The layer's copies are spectators, and whatever the equation names is added to them. Every structure has that same count, which stay whole on the slab but are arranged anew, and its energy is taken against the layer alone, as its own search arranged it, which needn't be the lowest way. What is added can squeeze the spectators into the rest of a small cell, which can cost more than on a wide face at this coverage. Only a metal atom that is added, bare or in a complex, may bond to spectators, and not if one of its ligands is their like. Any other bond to one counts as another species, and so as another step. Whether such a layer would form, or last at a process's temperature, isn't tested here.", "the_layer_alone_in_rev-vdW-DF2": {"copies_by_their_bonds": {"C to 3 Rh": 6}}, "known_errors": ["Against 9 binding energies of H, O and small molecules on Ru, Rh and Ir, derived from measurements, the mean absolute error was 0.33 eV (29% of the mean size) in rev-vdW-DF2, 0.49 (43%) in r²SCAN+rVV10, 0.33 (29%) in optB88-vdW and 0.29 (25%) in RPBE. In rev-vdW-DF2, all of them were too strong. RPBE's error is mostly that of NH₃ and two alkanes, which it binds too weakly or not at all. In rev-vdW-DF2, 7 differences between them of over 0.2 eV (0.61 on average) were 25% off, and 100% had the right sign. So rev-vdW-DF2 missed our pass mark (0.2 eV and 25%, with differences under 50% off and 85% right in sign). Trends between faces are barely tested. No measured case had a halogen, a precursor or a large ligand, or was on Mo or a compound.", "That check is of clean faces. Among spectators only two values were checked, water's binding among O on Ru and CO's barrier to burning among O on Rh (with 0.44 of a layer, against the measured 0.5), and the mean absolute error was 0.18 eV (20% of the mean size) in rev-vdW-DF2, 0.33 (37%) in r²SCAN+rVV10, 0.18 (21%) in optB88-vdW and 0.27 (30%) in RPBE. These are too few for a pass.", "A lower arrangement may exist. A fragment that is no step's reactant has seldom had such a start.", "Of 161 random states and tops on covered faces, a search twice as long from another seed found one lower by over 0.1 eV for 29 (18%), by 1.12 eV at most, and only a higher one for 25. It found one for 1 of the 2 that had none.", "In 14 random cases with no spin in the narrower cells, VASP's r²SCAN+rVV10 gave the saddles' heights over their two ends within 0.008 eV of this program's on average (1.0% of their mean size), and 0.04 eV at worst."], "search": "The learned potential PET-MAD relaxed 56 starts, and then 32 changes to the lowest. Some were set aside, as it broke up (6 starts); it bonded to a spectator (1 start). Another learned potential relaxed the lowest again. DFT relaxed 5 of the proposed structures.", "reaction": "5 CH4(g) + 2 H2O(g) → CH2C(O)CHC(CH2)O* + 9.5 H2(g)", "its_energy_eV": {"covered": {"rev-vdW-DF2": 4.81, "r²SCAN+rVV10": 5.04, "optB88-vdW": 4.68, "RPBE": 8.15, "range": "3.47 eV, 61% of their mean size (0.36 eV without RPBE)", "signs": "agree"}, "clean": {"rev-vdW-DF2": 4.47, "r²SCAN+rVV10": 4.77, "optB88-vdW": 4.39, "RPBE": 7.13}}, "rise_from_the_clean_face_eV": {"rev-vdW-DF2": 0.33, "r²SCAN+rVV10": 0.27, "optB88-vdW": 0.29, "RPBE": 1.02, "range": "0.75 eV, 157% of their mean size (0.06 eV without RPBE)", "signs": "agree"}, "in_rev-vdW-DF2": {"bonded": "C to 1 Rh (×4); O to 1 Rh (×2)", "bonded_on_the_clean_face": "C to 1 Rh (×3); O to 1 Rh (×2)", "bonds_to_the_slab_Å": {"C1–Rh(s)": [2.16], "O5–Rh(s)": [2.05], "C6–Rh(s)": [2.13], "C8–Rh(s)": [2.52], "C9–Rh(s)": [2.15], "O12–Rh(s)": [2.05]}, "own_bonds_Å": {"C1–C4": 1.45, "C4–O5": 1.31, "C4–C6": 1.46, "C6–C8": 1.47, "C8–C9": 1.44, "C8–O12": 1.32}, "bader_charge_e": -0.55, "bader_charges_e": {"C1": -0.11, "C4": 0.68, "O5": -1.02, "C6": -0.11, "C8": 0.65, "C9": -0.1, "O12": -0.99}, "work_function_eV": {"the_layer_alone": 6.9, "with_it": 6.34}, "wavenumbers_cm-1": "121 132 149 254 324 336 349 374 380 396 429 497 593 623 661 740 754 834 905 943 962 977 988 1000 1156 1250 1278 1329 1373 1403 1416 3010 3015 3073 3102 3111", "to_the_nearest_spectators_Å": ["H7–O(l) 2.18", "H2–C(l) 2.69", "H3–O(l) 2.77"], "structure_Å": "C1 0.00 0.00 2.10; H2 0.02 1.02 2.50; H3 -0.81 -0.62 2.50; C4 1.30 -0.63 2.02; O5 2.37 0.11 1.92; C6 1.41 -2.09 2.01; H7 0.57 -2.64 2.45; C8 2.67 -2.84 1.99; C9 3.99 -2.28 2.08; H10 4.76 -2.99 2.39; H11 4.09 -1.27 2.48; O12 2.53 -4.15 1.93; Rh(s) -0.17 0.17 -0.04; Rh(s) 2.51 0.20 -0.12; Rh(s) 1.18 -2.12 -0.11; Rh(s) 3.92 -2.14 -0.07; Rh(s) 2.49 -4.43 -0.10; O(l) -1.40 -3.58 2.47; C(l) -0.29 3.41 1.32; O(l) -3.53 -1.17 2.62"}, "run_times": ["a search for a fragment's layers with the learned potential PET-MAD (104 atoms): 1,546 s on 16 vCPUs (AMD EPYC).", "anneals by molecular dynamics, and relaxations with a learned potential, and not DFT (76 atoms): 81 s on one shared H100.", "relaxations with a learned potential, and not DFT, 2 runs (76 to 88 atoms): 2 s each on one shared H100.", "rev-vdW-DF2 relaxation of a slab in our DFT code, 9 runs (76 to 88 atoms): 43 to 278 s each on 16 vCPUs (AMD EPYC, Intel Xeon).", "rev-vdW-DF2 single point on a slab in our DFT code, with a search for lower electronic states, 5 runs (76 to 88 atoms): 33 to 343 s each on 16 vCPUs (AMD EPYC).", "a search for a fragment's poses with the learned potential PET-MAD (76 atoms): 205 s on 16 vCPUs (AMD EPYC).", "a search for a fragment's poses among spectators with the learned potential PET-MAD (88 atoms): 241 s on 16 vCPUs (AMD EPYC).", "r²SCAN+rVV10 single point on a slab in our DFT code, with a search for lower electronic states, 2 runs (76 to 88 atoms): 191 to 229 s each on 16 vCPUs (AMD EPYC, Intel Xeon).", "optB88-vdW single point on a slab in our DFT code, with a search for lower electronic states, 2 runs (76 to 88 atoms): 56 to 63 s each on 16 vCPUs (AMD EPYC).", "RPBE single point on a slab in our DFT code, with a search for lower electronic states, 2 runs (76 to 88 atoms): 44 to 45 s each on 16 vCPUs (AMD EPYC).", "rev-vdW-DF2 force constants of an adsorbate by finite differences in our DFT code, 2 runs (88 atoms): 741 to 754 s each on 16 vCPUs (AMD EPYC)."]}